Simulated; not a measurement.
{"formula": "Y2FeIrAl4", "space_group": "Amm2", "property": "magnetic moments under pressure", "method": {"name": "r²SCAN, from cells of slightly less and more volume with the shape and atoms relaxed, at 0 K", "program": "dft", "known_error": "In our tests of r²SCAN on three strongly magnetic metals, the net moment's fall with pressure was within 12% of the measured one in two of them, but three times too small in YFe₂, and in 29 crystals whose d ln m/d ln V was 1 or more, another meta-GGA found no magnetic order in half, and typically differed by a factor of two in the rest."}, "notes": ["The values leave out spin–orbit coupling.", "The remaining notes are on the crystal's structure and ground state.", "r²SCAN puts the magnetic metals Cr, Fe and Co too low in energy beside many of their compounds, so one that has been made can seem unstable, most of all where that element is among its competing phases.", "A non-collinear magnetic order, of which none was calculated, may be lower.", "r²SCAN can give a metal moments that are too large, or that the real one lacks, and can choose the wrong order."], "values": {"log_moment_slope_with_log_volume": 0.69, "hydrostatic_bulk_modulus_GPa": 91.9}, "structure": {"cell": {"a": 7.033, "b": 4.118, "c": 10.345}, "sites": [["Y", "2a", 0, 0, 0], ["Y", "2b", 0.5, 0, 0.1323], ["Fe", "2a", 0, 0, 0.2774], ["Ir", "2b", 0.5, 0, 0.8534], ["Al", "4c", 0.1933, 0, 0.7201], ["Al", "4c", 0.3039, 0, 0.4119]], "relaxed_in": "r²SCAN", "starting_structure": "a calculated one from the Open Quantum Materials Database"}, "ground_state": {"method": "r²SCAN", "program": "dft", "energy_above_hull_meV_per_atom": 87, "magnetic_order": "antiferromagnetic"}, "notes_on_the_results": {"notes": ["With 2% less and more volume (steps of 0.02 in ln V), and the shape and atoms relaxed, in the same magnetic order, the pressure changes by +1.92 and −1.76 GPa, which is a bulk modulus of 91.9 GPa. Each 1% of volume changes a by 0.37%, b by 0.17% and c by 0.47%.", "The integral of the spin density's size, which is 0.38 μB per atom, changes by −1.36% when squeezed and by +1.39% when stretched, so d ln m/d ln V is 0.69."]}, "run_times": {"this_property": ["r²SCAN relaxation in a fixed cell, 6 runs (16 atoms, 288 k-points, spin-polarised): from 75 s (2 steps) to 4.4 min (5 steps) on 16 vCPUs (Intel Xeon), summing to 13 min."]}}